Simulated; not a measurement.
{"formula": "K2(H6TeO6)(SeO4)", "space_group": "C2/c", "property": "band gap under pressure", "method": {"name": "r²SCAN, from cells of slightly less and more volume with the shape and atoms relaxed, at 0 K", "program": "dft", "known_error": "In our tests of r²SCAN on nine mostly stiff crystals without moments, the gap's dE/d ln V was on average 1.0 eV from the measured one and its dE/dP 7 meV per GPa, though a soft crystal's error per GPa can be many times that."}, "notes": ["The slopes leave out spin–orbit coupling, which can change them.", "The remaining notes are on the crystal's structure and ground state.", "The gap in r²SCAN is typically 20 to 30% too narrow, by our tests."], "values": {"gap_slope_with_pressure_meV_per_GPa": 61.3, "gap_slope_with_log_volume_eV": -1.59, "least_direct_gap_slope_with_log_volume_eV": -2.38, "hydrostatic_bulk_modulus_GPa": 25.9}, "structure": {"cell": {"a": 11.575, "b": 6.424, "c": 13.758, "beta": 106}, "sites": [["K", "8f", 0.1512, 0.196, 0.6395], ["H", "8f", 0.0952, 0.4823, 0.4326], ["H", "8f", 0.1059, 0.0152, 0.8926], ["H", "8f", 0.1616, 0.3007, 0.1399], ["Te", "4c", 0.25, 0.25, 0], ["Se", "4e", 0, 0.2876, 0.25], ["O", "8f", 0.034, 0.4342, 0.1629], ["O", "8f", 0.0982, 0.1114, 0.9473], ["O", "8f", 0.1175, 0.1405, 0.3], ["O", "8f", 0.1713, 0.4834, 0.4873], ["O", "8f", 0.2325, 0.2207, 0.1352]], "relaxed_in": "r²SCAN", "starting_structure": "a measured one from the Crystallography Open Database"}, "ground_state": {"method": "r²SCAN", "program": "dft", "energy_above_hull_meV_per_atom": 0, "band_gap_eV": 4.47, "band_gap_with_spin_orbit_eV": 4.47, "magnetic_order": "none"}, "notes_on_the_results": {"notes": ["With 2% less and more volume (steps of 0.02 in ln V), and the shape and atoms relaxed, the pressure changes by +0.55 and −0.49 GPa, which is a bulk modulus of 25.9 GPa. Each 1% of volume changes a by 0.19%, b by 0.37% and c by 0.46%, and the angles too.", "The r²SCAN gap changes by +31 meV when squeezed and by −32 meV when stretched, so dE/d ln V is −1.59 eV and dE/dP is 61.3 meV per GPa.", "The least direct gap changes by +47 meV when squeezed and by −48 meV when stretched, so its dE/d ln V is −2.38 eV and its dE/dP is 91.7 meV per GPa."]}, "run_times": {"this_property": ["r²SCAN relaxation in a fixed cell, 9 runs (40 atoms, 100 k-points): from 15 s (3 steps) to 76 s (6 steps) on 16 vCPUs, summing to 5.4 min.", "r²SCAN single point with band energies, 3 runs (40 atoms, 24 k-points, bands at 32 k-points): 14 to 26 s each on 16 vCPUs (Intel Xeon), summing to 57 s.", "Together these used 1.7 vCPU-hours."]}}